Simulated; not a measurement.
{"formula": "HfSe2.25S0.75", "space_group": "P2_1/m", "property": "random alloy", "of": {"alloy": "Hf(Se1-xSx)3", "x": 0.25}, "method": {"name": "r²SCAN+rVV10 on a special quasirandom cell of 96 atoms, at 0 K and without the entropy of mixing; the gap is HSE06's without spin–orbit coupling, self-consistent on one k-point, plus what a dense mesh adds in the end members, and with degenerate band edges averaged", "program": "The DFT code, and icet 4.0 for the arrangement", "known_error": "In our tests on 150 semiconductors to which it gave 1 to 4 eV, HSE06 missed the measured gap by 0.3 eV on average, and was up to about 1 eV too narrow in ionic ones; in 15 alloys, mostly of tetrahedral semiconductors, its bowing was 0.2 eV off on average."}, "notes": ["The distances are means over each shared site's 1 or 4 nearest atoms.", "S is spread evenly over 3 kinds of site, though real atoms may prefer one.", "The formation energy is relative to hcp Hf, orthorhombic S₈ and trigonal Se.", "Coordinates of k are in the reciprocal axes of the conventional cell."], "structure": {"cell": {"a": 5.327, "b": 3.692, "c": 9.406, "beta": 97.58}, "sites": [["Hf", "2e", 0.2143, 0.25, 0.345], [{"Se": 0.75, "S": 0.25}, "2e", 0.0423, 0.25, 0.8247], [{"Se": 0.75, "S": 0.25}, "2e", 0.6143, 0.25, 0.8285], [{"Se": 0.75, "S": 0.25}, "2e", 0.7374, 0.25, 0.4473]], "relaxed_in": "r²SCAN+rVV10", "starting_structure": "one between the relaxed HfSe3 and HfS3, both begun in the structure of HfSe3, which is a calculated one from the Materials Project"}, "values": {"band_gap_eV": 1.21, "band_gap_with_spin_orbit_eV": 1.16, "gap_type": "indirect", "valence_top_at": "near k = (0.12, 0, 0.02)", "conduction_bottom_at": "zone-boundary point k = (0.5, 0, 0)", "least_direct_gap_eV": 1.54, "gaps_to_the_conduction_edge_at_other_points_eV": {"zone-boundary point k = (0.5, 0, −0.5)": 1.23, "zone-boundary point k = (0, 0, 0.5)": 1.47}, "bowing_at_this_x_eV": 0.45, "end_members_gaps_in_this_structure_eV": {"HfSe3": 0.94, "HfS3": 2.01}, "mixing_energy_meV_per_atom": 7.5, "interaction_parameter_eV_per_shared_site": 0.053, "formation_energy_eV_per_atom": -1.22, "density_g_per_cm3": 6.89, "volume_Å3_per_atom": 22.92, "volume_above_vegards_law_percent": 0.6, "mean_nearest_neighbour_distances_Å": {"Hf–Se": 2.77, "Hf–S": 2.7, "Se–Se": 2.36, "Se–S": 2.23, "S–S": 2.09}}, "ground_state": {"method": "r²SCAN+rVV10", "program": "dft", "energy_above_hull_meV_per_atom": 25}, "notes_on_the_results": {"notes": ["The gap with spin–orbit coupling is HSE06's, less the 0.05 eV that the coupling takes from r²SCAN+rVV10's gap in this cell.", "The bowing is of the gap from near k = (0.12, 0, 0.02) to zone-boundary point k = (0.5, 0, 0), which is 0.94 eV in HfSe3 and 2.36 in HfS3.", "Among measured and predicted phases the hull is of HfSe2S (P2_1/m) and HfSe3 (P2_1/m), and lies 18 meV per atom below the end members in this structure, from which the mixing energy is taken.", "The structure is the supercell's average, in HfSe3's symmetry, and the atoms lie up to 0.23 Å from its sites. A learned potential took the relaxation's first steps, and DFT finished it."]}, "run_times": {"this_property": ["r²SCAN+rVV10 single point, 3 runs (8 atoms): from 8 s (48 k-points, spin-polarised) to 10 s (256 k-points) on 4 vCPUs (AMD EPYC), summing to 26 s.", "r²SCAN+rVV10 relaxation, 2 runs (8 atoms): 28 s (210 k-points, 5 steps) and 60 s (96 k-points, 7 steps) on 4 vCPUs.", "r²SCAN+rVV10 single point with band energies (8 atoms, 126 k-points, bands at 191 k-points): 6 s on 16 vCPUs (AMD EPYC).", "r²SCAN+rVV10 single point with band energies, 2 runs (8 atoms, 126 k-points): 13 s (bands at 24 k-points) and 13 s (bands at 19 k-points) on 4 vCPUs (AMD EPYC).", "r²SCAN+rVV10+SOC single point with band energies, 2 runs (8 atoms, 72 k-points): 7 s (bands at 14 k-points) and 21 s (with a search for the band edges over many further k-points) on 16 vCPUs.", "The learned potential PET-MAD, first guess at the structure, which DFT may not use (8 atoms): 13 s on 4 vCPUs (AMD EPYC).", "r²SCAN+rVV10 single point, 4 runs (8 atoms): from 11 s to 16 s (both of those: 96 k-points) on 4 vCPUs (AMD EPYC), summing to 52 s.", "r²SCAN+rVV10 relaxation, 3 runs (8 atoms): from 12 s (60 k-points, 4 steps) to 19 s (60 k-points, 8 steps) on 4 vCPUs (AMD EPYC), summing to 48 s.", "r²SCAN+rVV10 relaxation, 2 runs: 10 s (8 atoms, 252 k-points, 3 steps) and 4.0 min (96 atoms, 2×2×2 k-mesh, 6 steps) on 16 vCPUs (AMD EPYC).", "r²SCAN+rVV10 single point with band energies, 2 runs: 7 s (8 atoms, 60 k-points, bands at 126 k-points) and 60 s (96 atoms, 1 k-point, bands at 4 k-points) on 16 vCPUs (AMD EPYC).", "r²SCAN+rVV10 single point with band energies, 4 runs (8 atoms): from 7 s (12 k-points, bands at 4 k-points) to 10 s (60 k-points, bands at 32 k-points) on 4 vCPUs (AMD EPYC), summing to 34 s.", "The learned potential PET-MAD, relaxations of the shaken end members, with the choice of their supercell (96 atoms): 72 s on 4 vCPUs (AMD EPYC).", "HSE06 single point with band energies, 4 runs (8 atoms, bands at 4 k-points): from 19 s to 28 s (both of those: 12 k-points) on 16 vCPUs (AMD EPYC), summing to 89 s.", "icet and the learned potential PET-MAD, search for a special quasirandom structure, and its relaxation to start DFT from (96 atoms): 80 s on 4 vCPUs (AMD EPYC).", "r²SCAN+rVV10+SOC single point with band energies, 2 runs (8 atoms, 12 k-points, bands at 4 k-points): 12 to 19 s each on 4 vCPUs (AMD EPYC).", "r²SCAN+rVV10+SOC single point with band energies (96 atoms, 1 k-point, bands at 2 k-points): 4.0 min on 16 vCPUs (AMD EPYC).", "HSE06 single point with unfolded bands (96 atoms, 1 k-point, bands at 4 k-points): 1.9 h on 32 vCPUs (AMD EPYC).", "Together these used 63 vCPU-hours.", "Of these, the runs added for a random alloy's supercell (methods run: r²SCAN+rVV10, a learned potential, HSE06, r²SCAN+rVV10+SOC) used 63 vCPU-hours.", "A calculation may also rest on runs that weren't added for it.", "Its runs, timed or not, include those on its pure end members."]}}